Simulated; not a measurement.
{"formula": "UFeB4", "space_group": "Pbam", "property": "orbital make-up of the electronic states", "method": {"name": "r²SCAN, with Löwdin's projections of the states", "program": "our DFT code", "known_error": "In our tests on 61 crystals, our DFT code and VASP agreed within 0.05 eV on a centre and 1 point on a share nine times in ten, but another choice of orbitals often changes a share by 10 to 60% of itself, and typically moves a centre by 0.1 eV, or by 0.3 for an early metal's d and 0.7 for a metal's p."}, "notes": ["Our DFT code projects the states on free atoms' orbitals, made orthogonal by Löwdin's method, and our own script averages over energy, so counts and shares are approximate.", "A shell's centre is the mean energy of the middle 80% of its filled states, over all its element's atoms, and its marks are the means around their 10% and 90% points. Its count includes its share of the bonds, so a formally empty shell has one too.", "Energies are from the Fermi level, and states are counted down to −12 eV, or −17 for U 6d and B 2p. A shell may have gaps between its marks, so its centre is a mean and needn't be a level. Weight in a distant band can pull a mark far out, and the centre too.", "In reality the 5f states of U are much changed by spin–orbit coupling and by correlation, which are left out, so their figures are only a rough guide.", "Densities of states are of both spins, and are converged to about 5%, except beside narrow peaks and in dips. Those at the Fermi level are averaged over about 0.1 eV, so beside a steep edge they take in its tail.", "The rest of the states lies in shells that aren't named, such as most elements' outer s, or in no orbital, as between the atoms. Most metals' empty p shells aren't projected on, so their neighbours' counts and shares take in part of that weight.", "The d shell of U is wide enough to take in part of the neighbours' states, so its weight in the filled states and at the Fermi level can be too high.", "The remaining notes are on the crystal's structure and ground state.", "A partly filled 5f shell has several states in r²SCAN, and a calculation can end in one that is up to 0.1 eV per atom above the lowest, with another gap and another ranking of the magnetic orders. In our tests, r²SCAN's volumes for metals with moments on uranium ran from 4% too small to 7% too large.", "DFT can miss strong correlation in the 5f bands of uranium, so the real states at the Fermi level may be quite different.", "r²SCAN can give a metal moments that are too large, or that the real one lacks, and can choose the wrong order."], "caution": "The crystal's structure or ground state is in some doubt; see the notes after the results.", "values": {"filled_shells": {"U 6d": {"electrons_per_atom": 2.8, "centre_eV": -4.53, "lower_mark_eV": -10.1, "upper_mark_eV": -1.0}, "U 5f": {"electrons_per_atom": 2.8, "centre_eV": -1.09, "lower_mark_eV": -4.1, "upper_mark_eV": -0.2}, "Fe 3d": {"electrons_per_atom": 6.7, "centre_eV": -2.22, "lower_mark_eV": -4.9, "upper_mark_eV": -0.5}, "B 2p": {"electrons_per_atom": 2.4, "centre_eV": -4.6, "lower_mark_eV": -9.4, "upper_mark_eV": -1.9}}, "states_at_the_fermi_level_per_eV_per_atom": 0.52, "mean_states_per_eV_per_atom_in_ranges_from_the_fermi_level": {"−1.5 to 0 eV": 0.59, "−0.3 to 0 eV": 0.5, "0 to 0.3 eV": 0.58, "0 to 1.5 eV": 0.79}, "shares_at_the_fermi_level_percent": {"U 5f": 62, "Fe 3d": 19, "B 2p": 10, "U 6d": 7, "the rest": 2}, "states_at_the_fermi_level_per_eV_per_atom_of_its_element": {"U 6d": 0.23, "U 5f": 1.96, "Fe 3d": 0.58, "B 2p": 0.077}}, "structure": {"cell": {"a": 5.886, "b": 11.409, "c": 3.419}, "sites": [["U", "4g", 0.1261, 0.1504, 0], ["Fe", "4g", 0.1319, 0.4115, 0], ["B", "4h", 0.0258, 0.691, 0.5], ["B", "4h", 0.113, 0.5459, 0.5], ["B", "4h", 0.1369, 0.9663, 0.5], ["B", "4h", 0.2176, 0.814, 0.5]], "relaxed_in": "r²SCAN", "starting_structure": "a calculated one from the Materials Project"}, "ground_state": {"method": "r²SCAN", "program": "our DFT code", "energy_above_hull_meV_per_atom": 0, "magnetic_order": "ferromagnetic", "kind_of_order_is_decided_in_this_method": false}, "notes_on_the_results": {"notes": ["Within 1.5 eV of the Fermi level the density of states, per eV and atom and averaged over about 0.1 eV, is highest (1.13) at +1.00 eV. Within 1.5 eV of the Fermi level it is lowest (0.38) at −0.90 eV.", "The remaining notes are on the crystal's structure and ground state.", "The ground state's moments on uranium are the spins alone, without the orbital moments that spin–orbit coupling brings. The real moments on uranium, and their order, may be quite different, and in many such metals they vanish.", "The magnetic order is undecided, since the lowest states are too close to rank with confidence."]}, "run_times": {"this_property": ["Our DFT code, r²SCAN single point with density of states (24 atoms, 180 k-points, 1,254-point k-mesh for the density of states, spin-polarised): 2.1 min on 16 vCPUs (AMD EPYC)."]}}